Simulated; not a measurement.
{"formula": "Ba4Mn3TiO12", "space_group": "R-3m", "property": "phonon spectrum", "method": {"name": "harmonic phonons by finite displacements in r²SCAN+U", "program": "The DFT code for the forces and phonopy 4.13 for the interpolation, with our own scripts for the force constants and sums", "known_error": "In our tests of r²SCAN on magnetic insulators, mostly with a U, the highest optical frequency at Γ, without any longitudinal shift, was typically 1% from the measured one and at worst 35% (17 crystals), and the entropy, which lacks the spins' part, up to 22% too low (4)."}, "notes": ["The force constants are from frozen waves at 4 distinct wavevectors, on a superlattice that is at least 11 Å across.", "The LO–TO splitting is from Born charges and ε∞ found by perturbation theory with PBEsol+U, on the crystal as relaxed in PBEsol+U, with a U of 3.9 eV on Mn, so the longitudinal modes and the highest frequency are less sure than the rest.", "The sums over the modes are given whether or not the crystal survives to each temperature, and leave out anharmonicity, thermal expansion and the spins' part.", "An instability between the calculated wavevectors could be missed, as could a weak one to a uniform strain.", "The Debye temperature is that of a Debye spectrum with the same mean frequency, and can lie far from the usual one, which rests on the sound waves.", "The dispersion's lines are in the reciprocal axes of the conventional cell, and run from Γ up to the wave that doubles the primitive cell. A point with * is interpolated, which is least sure for the lowest branches, and can make a real mode imaginary. At ζ = 0 the longitudinal modes have their shift for that direction.", "Wavevectors q are in the reciprocal axes of the conventional cell.", "The remaining notes are on the crystal's structure and ground state.", "In our tests on oxides, the gap in r²SCAN with a U missed measured ones by 0.5 eV on average, and was about as often too wide as too narrow.", "r²SCAN+U can choose the wrong magnetic order, or give one to a crystal that really has none."], "structure": {"cell": {"a": 5.667, "c": 27.799}, "sites": [["Ba", "6c", 0, 0, 0.2125], ["Ba", "6c", 0, 0, 0.3729], ["Mn", "3a", 0, 0, 0], ["Mn", "6c", 0, 0, 0.0901], ["Ti", "3b", 0, 0, 0.5], ["O", "18h", 0.1471, 0.8529, 0.956], ["O", "18h", 0.1662, 0.8338, 0.1263]], "relaxed_in": "r²SCAN+U (U = 1.7 eV on Mn and 1.4 eV on Ti)", "starting_structure": "a guess, made by putting other elements into another crystal's structure, and relaxing or resizing it with learned potentials"}, "values": {"has_imaginary_modes": false, "highest_frequency_cm-1": 747, "optical_frequencies_at_gamma_cm-1": [87, 95, 95, 96, 96, 99, 110, 126, 126, 128, 160, 160, 166, 166, 172, 189, 189, 230, 230, 244, 252, 252, 257, 268, 301, 306, 314, 314, 319, 340, 340, 396, 396, 398, 398, 420, 424, 424, 436, 436, 437, 440, 440, 465, 467, 467, 492, 492, 550, 550, 577, 577, 584, 627, 660, 677, 747], "frequencies_at_zone_boundary_cm-1": {"q = (0, 0, 3/2)": [48, 48, 63, 63, 88, 88, 97, 113, 117, 117, 118, 118, 160, 160, 166, 166, 171, 176, 176, 197, 197, 202, 238, 238, 268, 268, 281, 300, 300, 300, 332, 332, 367, 391, 393, 393, 416, 416, 422, 422, 435, 435, 436, 436, 438, 451, 469, 469, 491, 491, 551, 551, 576, 576, 584, 593, 654, 676, 702, 747], "q = (1/2, 0, 1/2)": [74, 86, 88, 94, 94, 98, 105, 106, 107, 111, 124, 126, 154, 173, 178, 185, 196, 198, 218, 223, 239, 249, 268, 272, 273, 279, 282, 292, 299, 302, 320, 349, 357, 358, 371, 395, 408, 419, 421, 423, 429, 433, 434, 437, 449, 455, 471, 477, 484, 485, 520, 549, 575, 582, 602, 620, 630, 642, 678, 736], "q = (0, 1/2, 1)": [75, 82, 92, 96, 96, 99, 102, 105, 107, 113, 121, 142, 146, 169, 178, 182, 194, 208, 223, 227, 232, 237, 248, 248, 251, 254, 299, 314, 315, 326, 330, 336, 355, 358, 367, 374, 396, 413, 414, 423, 429, 432, 435, 437, 453, 471, 475, 477, 487, 492, 511, 549, 576, 581, 604, 611, 634, 656, 671, 731]}, "dispersion_cm-1": {"(ζ, 0, 0)": {"ζ = 0": [0, 0, 0, 87, 95, 96, 96, 97, 99, 110, 126, 126, 128, 160, 166, 166, 172, 175, 189, 195, 230, 244, 252, 252, 257, 268, 299, 301, 306, 314, 319, 339, 340, 392, 396, 396, 398, 398, 420, 424, 430, 436, 436, 437, 440, 444, 465, 467, 467, 492, 534, 550, 550, 577, 584, 627, 660, 662, 677, 747], "ζ = 3/4*": [63, 68, 80, 89, 91, 100, 107, 109, 113, 117, 118, 121, 150, 165, 174, 178, 179, 190, 200, 204, 213, 231, 246, 258, 270, 280, 282, 292, 315, 322, 326, 334, 350, 373, 385, 389, 407, 415, 417, 422, 429, 433, 437, 440, 452, 456, 464, 472, 484, 488, 532, 550, 562, 575, 602, 616, 644, 659, 678, 741], "ζ = 3/2": [75, 82, 92, 96, 96, 99, 102, 105, 107, 113, 121, 142, 146, 169, 178, 182, 194, 208, 223, 227, 232, 237, 248, 248, 251, 254, 299, 314, 315, 326, 330, 336, 355, 358, 367, 374, 396, 413, 414, 423, 429, 432, 435, 437, 453, 471, 475, 477, 487, 492, 511, 549, 576, 581, 604, 611, 634, 656, 671, 731]}, "(ζ, ζ, 0)": {"ζ = 0": [0, 0, 0, 87, 95, 96, 96, 97, 99, 110, 126, 126, 128, 160, 166, 166, 172, 175, 189, 195, 230, 244, 252, 252, 257, 268, 299, 301, 306, 314, 319, 339, 340, 392, 396, 396, 398, 398, 420, 424, 430, 436, 436, 437, 440, 444, 465, 467, 467, 492, 534, 550, 550, 577, 584, 627, 660, 662, 677, 747], "ζ = 1/3*": [76, 84, 86, 92, 92, 101, 104, 112, 113, 116, 123, 128, 146, 175, 187, 200, 213, 217, 220, 225, 232, 235, 251, 253, 264, 282, 290, 301, 309, 326, 329, 342, 343, 360, 373, 383, 398, 408, 422, 423, 428, 432, 434, 443, 448, 460, 467, 481, 488, 494, 507, 555, 556, 602, 612, 617, 619, 648, 676, 726], "ζ = 1/2": [75, 82, 92, 96, 96, 99, 102, 105, 107, 113, 121, 142, 146, 169, 178, 182, 194, 208, 223, 227, 232, 237, 248, 248, 251, 254, 299, 314, 315, 326, 330, 336, 355, 358, 367, 374, 396, 413, 414, 423, 429, 432, 435, 437, 453, 471, 475, 477, 487, 492, 511, 549, 576, 581, 604, 611, 634, 656, 671, 731]}, "(0, 0, ζ)": {"ζ = 0": [0, 0, 0, 95, 95, 96, 96, 99, 99, 110, 126, 126, 136, 160, 160, 166, 166, 172, 189, 189, 230, 230, 244, 252, 252, 257, 291, 301, 306, 314, 314, 340, 340, 396, 396, 398, 398, 420, 424, 424, 436, 436, 437, 440, 440, 440, 467, 467, 492, 492, 550, 550, 577, 577, 584, 586, 660, 669, 684, 747], "ζ = 3/4*": [27, 27, 58, 80, 80, 97, 98, 108, 108, 112, 124, 124, 146, 158, 158, 169, 169, 180, 182, 182, 225, 232, 232, 240, 260, 260, 272, 304, 312, 312, 332, 332, 343, 395, 395, 406, 407, 407, 423, 423, 435, 435, 438, 438, 439, 446, 468, 468, 491, 491, 550, 550, 576, 576, 583, 590, 656, 673, 693, 747], "ζ = 3/2": [48, 48, 63, 63, 88, 88, 97, 113, 117, 117, 118, 118, 160, 160, 166, 166, 171, 176, 176, 197, 197, 202, 238, 238, 268, 268, 281, 300, 300, 300, 332, 332, 367, 391, 393, 393, 416, 416, 422, 422, 435, 435, 436, 436, 438, 451, 469, 469, 491, 491, 551, 551, 576, 576, 584, 593, 654, 676, 702, 747]}}, "density_of_states": {"bin_width_cm-1": 40, "percent_of_modes": [0, 3, 14, 4, 8, 7, 7, 6, 6, 5, 12, 7, 4, 3, 3, 4, 4, 0, 2]}, "mean_frequency_cm-1": 332, "mean_frequency_by_element_cm-1": {"Ba": 110, "Mn": 335, "Ti": 277, "O": 410}, "debye_temperature_of_the_mean_frequency_K": 637, "widest_gap_cm-1": 24, "branch_groups": [{"branches": 50, "range_cm-1": [0, 494], "kinetic_energy_percent": {"O": 55, "Ba": 24, "Mn": 15}}, {"branches": 9, "range_cm-1": [505, 702], "kinetic_energy_percent": {"O": 84, "Mn": 14}}, {"branches": 1, "range_cm-1": [726, 747], "kinetic_energy_percent": {"O": 95}}], "zero_point_energy_meV_per_atom": 61.7, "vibrational_free_energy_meV_per_atom": {"50 K": 62, "100 K": 60, "200 K": 50, "298 K": 32, "600 K": -58, "1000 K": -235}, "vibrational_entropy_J_per_K_mol_atoms": {"50 K": 1.4, "100 K": 5.3, "200 K": 13.6, "298 K": 20.7, "600 K": 36.0, "1000 K": 48.2}, "isochoric_heat_capacity_J_per_K_mol_atoms": {"50 K": 3.3, "100 K": 8.3, "200 K": 15.8, "298 K": 19.7, "600 K": 23.4, "1000 K": 24.3}, "isochoric_specific_heat_at_298_K_J_per_g_K": 0.413, "mean_on_site_force_constant_N_per_m": {"Ba": 113, "Mn": 438, "Ti": 255, "O": 179}, "rms_displacement_along_one_axis_at_298_K_Å": {"Ba": 0.076, "Mn": 0.056, "Ti": 0.066, "O": 0.077}, "rms_displacement_along_one_axis_at_0_K_Å": {"Ba": 0.035, "Mn": 0.035, "Ti": 0.04, "O": 0.056}, "rms_displacement_by_axis_at_298_K_Å": {"Ba": {"c": 0.083, "perpendicular to c": 0.072}, "Mn": {"c": 0.054, "perpendicular to c": 0.057}, "Ti": {"c": 0.066, "perpendicular to c": 0.065}, "O": {"c": 0.077, "perpendicular to c": 0.077}}}, "ground_state": {"method": "r²SCAN+U", "program": "dft", "energy_above_hull_meV_per_atom": 0, "magnetic_order": "antiferromagnetic"}, "notes_on_the_results": {"notes": ["The optical frequencies at Γ are without the shift of the longitudinal modes, which takes none above the highest.", "The zone's boundary is listed only where a wave doubles the cell. The softest mode there has 58% of its kinetic energy on Ba, 20% on O and 13% on Mn, and moves the atoms mostly perpendicular to c.", "The forces are those of its calculated antiferromagnetic order at 0 K."]}, "run_times": {"this_property": ["r²SCAN+U single point, 67 runs (spin-polarised): from 22 s (40 atoms, 64 k-points) to 4.4 min (80 atoms, 32 k-points) on 16 vCPUs (AMD EPYC), summing to 2.7 h.", "PBEsol+U single point (40 atoms, 16 k-points, spin-polarised): 21 s on 4 vCPUs (AMD EPYC).", "PBEsol+U single point (40 atoms, 100 k-points, spin-polarised): 19 s on 16 vCPUs (AMD EPYC).", "PBEsol+U relaxation (40 atoms, 16 k-points, spin-polarised, 7 steps): 16 s on 16 vCPUs (AMD EPYC).", "PBEsol+U single point with band energies, 2 runs (40 atoms, 100 k-points, spin-polarised): 22 s (bands at 14 k-points) and 34 s (bands at 35 k-points) on 16 vCPUs (AMD EPYC).", "PBEsol+U DFPT permittivity and Born charges with their ground state (40 atoms, 49 k-points, further k-points of its own for the field's response, spin-polarised): 2.0 min on 16 vCPUs (AMD EPYC).", "phonopy, phonon spectrum and thermal properties from given force constants (20 atoms): 8 s on 4 vCPUs (AMD EPYC).", "phonopy, phonon density of states from given force constants (20 atoms): 4 s on 4 vCPUs (AMD EPYC).", "phonopy, phonon dispersion from given force constants (20 atoms): 2 s on 4 vCPUs (AMD EPYC).", "Together these used 45 vCPU-hours."]}}